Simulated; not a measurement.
{"property": "charge levels of a point defect", "host": "bulk 2H-WS₂", "formula": "WS2", "space_group": "P6_3/mmc", "defect": "Ti on a site of W", "symbol": "Ti_W", "method": "The defects' values and the gaps are calculated by DFT, and not measured. The main ones are the hybrid HSE06's, with r²SCAN's beside them where those were obtained. The program is the DFT code, a plane-wave PAW code, at 420 eV, with one mean-value k-point in each supercell. In every functional the cell is held at the measured lattice, and the host's sites and the distances between them are r²SCAN's. At each charge r²SCAN relaxed many starts in the small cell (sites, bonds made or broken, spins and random moves), and the best of those in the main cell. HSE06 then relaxed the best few at the charges that might be stable, with further starts where a carrier might settle on one atom. Charged cells have Kumagai and Oba's correction (Phys. Rev. B 89, 195205), by our own code, with the static permittivity. Band edges are the perfect crystal's in the same functional, a hybrid's from a coarse mesh plus r²SCAN's change to a fine one, and they aren't shifted to the measured gap. As a check of the size, r²SCAN's lowest structures were relaxed again in the large cell. There is no spin–orbit coupling, dispersion term or vibrational energy. Each run's spin is collinear and fixed. Open shells with no net spin were tried only on dangling bonds in a covalent crystal, or where some moments had turned over by themselves. Holes on separate anions were mostly tried only with parallel spins, so their net spin is undecided.", "known_error": "Against 60 measured levels of pairs, most of them in Si and none a deep one in an oxide, this method's HSE06 missed by 0.09 eV on average and by at most 0.42, so close levels or spins may be in the wrong order, and 14 of the 60 came out metastable or at or beyond a band's edge. Against 18 measured binding energies HSE06 missed by 0.21 eV on average and by at most 0.74, nearly always binding too strongly. Other functionals' values weren't checked against measurements. Levels in wide-gap oxides and nitrides are probably less sure, since they move with the share of exact exchange. The large cell moved about 95% of r²SCAN's levels and bindings by 0.09 eV or less, though it tends to move a layered host's further. Searching 61 defects again, with three times the random moves, found a lower state in HSE06 for 5 of them, by 0.2 to 0.5 eV, and at 7 of 183 stable charges.", "definitions": "Each charge has the lowest sites, shape and spin that were found for it, so a level may join states on unlike sites. Levels are thermodynamic. Stable charges, structures and unlabelled values are HSE06's. A level at or just beyond an edge is of a localised state, and may lie inside the real gap, above all where HSE06's is too narrow. Another functional's values are for the same charges, from its own valence band, and may lie outside its own gap. They're left out where no such state was obtained in it, or its lowest isn't counted. A state isn't counted if a carrier has over 30% of its weight spread on the far half of the atoms, so shallow, hydrogen-like levels are missing, and such a donor or acceptor shows as charged across the gap. Nor is one in which the host breaks down at an extreme charge, by joining its anions with more holes than the parts bring or by further atoms leaving their sites, though most that have a milder charge's shape do count, as do most pairs with v_O at +2. Such states weren't searched in full. A state's energy is its cell's less the perfect cell's, with its electrons exchanged at the valence band's top and no reservoir for its atoms. Its nearest atoms are in Å from its middle. An atom's moment is the spin in its share of the cell, which can be a neighbour's dangling bond's. A small v is a vacancy.", "notes_with_values_in_HSE06_unless_they_name_another_method": [], "band_gap_eV": {"HSE06": 1.51, "r2SCAN": 1.09}, "stable_charges_in_HSE06": [0, -1, -2], "charge_transition_levels": [{"transition": "(0/-1)", "above_valence_band_eV": {"HSE06": 0.16, "r2SCAN": 0.09, "r2SCAN_in_the_large_cell": 0.1}, "below_conduction_band_in_HSE06_eV": 1.35}, {"transition": "(-1/-2)", "above_valence_band_eV": {"HSE06": 0.63, "r2SCAN": 0.48, "r2SCAN_in_the_large_cell": 0.43}, "below_conduction_band_in_HSE06_eV": 0.88}], "states": [{"method": "HSE06", "charge": 0, "stable_for_fermi_levels_eV": [0.0, 0.16], "net_spin_μB": 0, "structure": "One Ti lies on a 6-fold site of W, with 6 S at 2.39 to 2.40 Å.", "energy_eV": {"HSE06": 7886.167}, "of_which_Kumagai_Oba_correction_eV": 0, "nearest_atoms": ["Ti 0.00 0.00 0.00", "S -1.59 0.92 1.53", "S -1.59 0.92 -1.53", "S 0.00 -1.84 -1.53", "S 0.00 -1.85 1.53", "S 1.60 0.92 -1.53", "S 1.60 0.92 1.53", "W -1.60 2.74 0.00", "W 1.57 -2.76 0.00", "W -3.18 0.01 0.00", "W -1.58 -2.76 0.00", "W 3.18 0.01 0.00", "W 1.60 2.75 0.00"], "next_state_found": {"method": "HSE06", "higher_by_eV": {"HSE06": 0.29}, "net_spin_μB": 2, "structure": "One Ti lies on a 6-fold site of W, with 6 S at 2.38 to 2.41 Å. Its largest moments, in μB, are 0.28 on W, 0.27 on W and 0.26 on Ti."}}, {"method": "HSE06", "charge": -1, "stable_for_fermi_levels_eV": [0.16, 0.63], "net_spin_μB": 1, "structure": "One Ti lies on a 6-fold site of W, with 6 S at 2.39 to 2.40 Å. Its largest moments, in μB, are 0.15 on Ti.", "energy_eV": {"HSE06": 7886.329}, "of_which_Kumagai_Oba_correction_eV": 0.234, "nearest_atoms": ["Ti 0.00 0.00 0.00", "S -1.59 0.92 1.54", "S -1.59 0.92 -1.54", "S 0.00 -1.84 -1.54", "S 0.00 -1.84 1.54", "S 1.60 0.92 -1.53", "S 1.60 0.92 1.53", "W -1.59 2.74 0.00", "W 1.58 -2.75 0.00", "W -3.17 0.01 0.00", "W -1.58 -2.75 0.00", "W 3.18 0.01 0.00", "W 1.60 2.74 0.00"]}, {"method": "HSE06", "charge": -2, "stable_for_fermi_levels_eV": [0.63, 1.51], "net_spin_μB": 0, "structure": "One Ti lies on a 6-fold site of W, with 6 S at 2.39 Å.", "energy_eV": {"HSE06": 7886.956}, "of_which_Kumagai_Oba_correction_eV": 0.748, "nearest_atoms": ["Ti 0.00 0.00 0.00", "S -1.58 0.91 1.55", "S -1.58 0.91 -1.55", "S 0.00 -1.82 -1.55", "S 0.00 -1.82 1.55", "S 1.58 0.91 -1.55", "S 1.58 0.91 1.55", "W 1.58 -2.74 0.00", "W -1.59 2.74 0.00", "W 3.17 0.00 0.00", "W -1.58 -2.74 0.00", "W -3.17 0.00 0.00", "W 1.58 2.74 0.00"]}], "search": {"charges_tried": [-4, -3, -2, -1, 0, 1, 2], "r2SCAN_relaxations_in_the_small_cell": 275, "r2SCAN_relaxations_in_the_main_cell": 12, "HSE06_relaxations": 4}, "host_crystal": {"lattice": "measured (Schutte et al., Journal of Solid State Chemistry, 1987, doi:10.1016/0022-4596(87)90057-0), with the atoms relaxed in r²SCAN", "primitive_cell_Å": ["3.1530 0.0000 0.0000", "-1.5765 2.7306 0.0000", "0.0000 0.0000 12.3230"], "atoms_Å": ["W 0.0000 1.8204 3.0808", "W 1.5765 0.9102 9.2423", "S 0.0000 1.8204 7.6779", "S 1.5765 0.9102 4.6451", "S 1.5765 0.9102 1.5164", "S 0.0000 1.8204 10.8066"], "static_permittivity_in_r2SCAN_xx_yy_zz": [13.4, 13.4, 5.8], "supercells": {"small": {"atoms": 72, "nearest_image_Å": 10.9}, "main": {"atoms": 120, "nearest_image_Å": 12.6, "matrix": [[0, -4, 0], [1, 0, 1], [-5, -3, 0]], "k_point": [0.23, 0.27, 0.25]}, "large": {"atoms": 240, "nearest_image_Å": 17.6}}}, "run_times": ["search of many r²SCAN relaxations, four at a time, in the small cell, 7 runs (72 atoms): 373 to 2,090 s each on 16 vCPUs (AMD EPYC, Intel Xeon).", "r²SCAN relaxation, in the main cell, 13 runs: 48 to 806 s each on 8 vCPUs (AMD EPYC).", "HSE06 band edges, in the primitive cell (6 atoms): 13 s on 32 vCPUs (AMD EPYC).", "r²SCAN band edges, in the primitive cell, 2 runs (6 atoms): 6 to 11 s each on 32 vCPUs (AMD EPYC).", "HSE06 relaxation, in the main cell, 5 runs: 6 to 12 s each on one H100.", "r²SCAN relaxation, in the large cell, 4 runs: 4 to 8 s each on one H100."]}